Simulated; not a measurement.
{"formula": "BaCa2Mg2", "space_group": "P4/mbm", "property": "relaxed structure and formation energy", "method": {"name": "r²SCAN", "program": "dft", "known_error": "On alloys and other crystals with few anions or none in our tests, it missed measured formation enthalpies by 0.05 eV per atom and volumes by 1.5% on average. Its competing phases and elements may have used any of our builds. Put on one zero, their energies agreed within 0.13 meV per atom in nine of ten, but about one magnetic run in fifty ended in another state."}, "notes": ["A learned potential took the relaxation's first steps, and DFT finished it. No distortion of lower symmetry was looked for, except any that an order of spins or orbitals brings, so the crystal may be unstable against one.", "The hull is built from a list of measured and predicted phases of these elements, in the same method. Most of those were relaxed by a learned potential and then loosely by DFT, which in a few left the potential's cell as it was.", "The states at the Fermi level are averaged over about 0.1 eV.", "The formation energy is relative to bcc Ba, fcc Ca and hcp Mg.", "Our list of phases has no other structure of this formula, so none was compared."], "structure": {"cell": {"a": 9.867, "c": 3.75}, "sites": [["Ba", "2a", 0, 0, 0], ["Ca", "4g", 0.129, 0.629, 0], ["Mg", "4h", 0.3352, 0.8352, 0.5]], "relaxed_in": "r²SCAN", "before_relaxation": {"source": "a calculated one from the Alexandria database", "space_group": "P4/mbm", "cell": {"a": 9.817, "c": 3.77}, "sites": [["Ba", "2a", 0, 0, 0], ["Ca", "4g", 0.1284, 0.6284, 0], ["Mg", "4h", 0.334, 0.834, 0.5]]}}, "values": {"formation_energy_eV_per_atom": -0.031, "energy_above_hull_meV_per_atom": 48, "cohesive_energy_eV_per_atom": 1.96, "band_gap_eV": 0.0, "states_at_fermi_level_per_eV_per_atom": 0.9, "unenhanced_sommerfeld_coefficient_mJ_per_K2_per_mol_of_atoms": 2.11, "density_g_per_cm3": 2.42, "volume_Å3_per_atom": 36.51, "magnetic_order": "none", "dimensions_of_bonding": 3, "is_polar": false, "nearest_neighbours_Å": {"Ca–Mg": 3.43, "Ba–Ba": 3.75}, "neighbours": {"Ba": "2 Ba at 3.75 Å, 4 Ca at 3.88 Å and 8 Mg at 4.13 Å", "Ca": "6 Mg (2 at 3.43 and 4 at 3.47 Å), 3 Ca (1 at 3.60 and 2 at 3.75 Å) and 2 Ba at 3.88 Å", "Mg": "6 Ca (2 at 3.43 and 4 at 3.47 Å), 2 Mg at 3.75 Å and 4 Ba at 4.13 Å"}, "lowest_mixture_of_other_formulas": [{"formula": "CaMg2", "space_group": "P6_3/mmc", "share_of_atoms": 0.6, "formation_energy_eV_per_atom": -0.131, "structure_is_from": "the Materials Project"}, {"formula": "Ba", "share_of_atoms": 0.2}, {"formula": "Ca", "share_of_atoms": 0.2}], "energy_above_that_mixture_meV_per_atom": 48}, "notes_on_the_results": {"notes": ["No moments survive from a start with parallel spins. The first, coarse run had moments, which died in the relaxation."]}, "run_times": {"relaxation_and_ground_state": ["The learned potential PET-MAD, first guess at the structure, which DFT may not use (10 atoms): 9 s on 4 vCPUs (AMD EPYC).", "r²SCAN single point, 3 runs (10 atoms): from 15 s (90 k-points, light settings) to 32 s (90 k-points, spin-polarised, light settings) on 4 vCPUs (Intel Xeon), summing to 78 s.", "r²SCAN relaxation, 3 runs (10 atoms): from 11 s (252 k-points, 4 steps) to 47 s (108 k-points, spin-polarised, 5 steps) on 16 vCPUs (Intel Xeon), summing to 87 s.", "r²SCAN single point with band energies (10 atoms, 112 k-points, bands at 90 k-points): 15 s on 16 vCPUs (Intel Xeon).", "Together these used 33 vCPU-minutes."]}}